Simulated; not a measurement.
{"formula": "MgSnSb2", "space_group": "I-42d", "property": "surface energy and band edges", "of": {"face": "(1 0 1)", "terminations": ["Sb, with Mg at 0.73 Å, Sb at 1.45 Å and Sn at 2.19 Å beneath it as cut", "Mg, with Sb at 0.72 Å and Sn at 1.46 Å beneath it as cut"]}, "method": {"name": "r²SCAN+rVV10 on a slab, with HSE06 for the band edges that are marked so", "program": "dft", "known_error": "We haven't tested such a face's values against measurement."}, "notes": ["The surface stress is rough: in our test on one face of a metal, it went from 0.8 to 1.9 N/m with the mesh and the thickness.", "The cut breaks 6.4 Mg–Sb (2.81 Å) and 2.1 Sn–Sb (2.82 Å) bonds per nm², for the two new faces together.", "The slab's two sides differ, so its energy and stress are their means, and any pair of numbers is in the order of the terminations.", "The slab is bare and stoichiometric. A learned potential (PET-OMat) chose its cut and starting positions, from which r²SCAN+rVV10 relaxed it, with its middle held. A reconstruction may have been missed.", "The remaining notes are on the crystal's structure and ground state.", "Without spin–orbit coupling, a narrow gap in r²SCAN+rVV10 of a compound of Sb, Te, Hg or Tl can be too wide as well as too narrow.", "With spin–orbit coupling a gap in r²SCAN+rVV10 is usually too narrow, so it needn't be nearer the real one than the gap without."], "caution": "Some of these results are doubtful; see the notes after them.", "values": {"mean_surface_energy_J_per_m2": 0.71, "ionisation_energy_eV": null, "electron_affinity_eV": null, "mean_tensile_surface_stress_averaged_over_directions_N_per_m": 1.1, "outer_atoms_move_out_from_slab_middle_A": [{"Sb": -0.24}, {"Mg": -1.01}]}, "structure": {"cell": {"a": 6.538, "c": 12.842}, "sites": [["Mg", "4a", 0, 0, 0], ["Sn", "4b", 0, 0, 0.5], ["Sb", "8d", 0.249, 0.25, 0.125]], "relaxed_in": "r²SCAN+rVV10", "starting_structure": "a calculated one, made by putting other elements into a structure from the Materials Project or the Crystallography Open Database and relaxing it with the learned potential PET-OMat", "slab": {"atoms": 32, "thickness_A": 23.3, "surface_cell": {"a": 6.54, "b": 7.91, "gamma": 114.4}}}, "ground_state": {"method": "r²SCAN+rVV10", "program": "dft", "energy_above_hull_meV_per_atom": 22, "magnetic_order": "none"}, "notes_on_the_results": {"notes": ["Once relaxed, the slab seems to have an electric field inside, which tilts its levels from one face to the other. So its levels are unreliable, and aren't given as values.", "Relaxing forms new Sb–Sb bonds of 3.06 Å.", "It moves Mg atoms by up to 1.1 Å, so the values are of a face that has rearranged, and may no longer end as it was cut.", "The slab has no gap, because its faces have states of their own or charge passes between them. Moments or a larger reconstruction could open a gap and lower the energy.", "The values leave out spin–orbit coupling, which takes the crystal's gap from 0.80 to 0.62 eV, and can move both band edges.", "Another cut of this face gives 0.63 J/m², as the mean of its two sides.", "Another cut of this face, which the learned potential puts about as low or lower, wasn't calculated to the end or failed a check."]}, "run_times": {"this_property": ["The learned potential PET-OMat, first guess at the structure, which DFT may not use (8 atoms): 11 s on 4 vCPUs (AMD EPYC).", "The learned potential PET-OMat, screening and relaxations of candidate slabs, 4 runs (at most 128 atoms): from 30 s (1 face) to 4.5 min (13 faces) on 16 vCPUs, summing to 6.9 min.", "r²SCAN+rVV10 single point, 28 runs: from 13 s (24 atoms, 9 k-points, cell with vacuum) to 3.5 min (64 atoms, 35 k-points, cell with vacuum) on 16 vCPUs (AMD EPYC), summing to 29 min.", "r²SCAN+rVV10 single point, 2 runs: 19 s (8 atoms, 120 k-points) and 37 s (16 atoms, 60 k-points) on 4 vCPUs (AMD EPYC).", "r²SCAN+rVV10 single point, 2 runs (8 atoms): 19 s (128 k-points) and 39 s (144 k-points) on 4 vCPUs (AMD EPYC).", "r²SCAN+rVV10 single point (24 atoms, 16 k-points, cell with vacuum): 33 s on 16 vCPUs (AMD EPYC).", "r²SCAN+rVV10 relaxation in a fixed cell, 10 runs (cell with vacuum): from 38 s (32 atoms, 8 k-points, 5 steps) to 4.7 min (64 atoms, 8 k-points, 6 steps) on 16 vCPUs (AMD EPYC), summing to 18 min.", "r²SCAN+rVV10 single point with band energies, 4 runs (cell with vacuum): from 84 s (40 atoms, 16 k-points, bands at 20 k-points) to 6.3 min (64 atoms, 12 k-points, bands at 17 k-points) on 16 vCPUs (AMD EPYC), summing to 12 min.", "r²SCAN+rVV10 single point with band energies (8 atoms, 75 k-points, bands at 1 k-point): 13 s on 4 vCPUs (AMD EPYC).", "HSE06 single point with band energies (8 atoms, 75 k-points, bands at 2 k-points): 97 s on 16 vCPUs (Intel Xeon).", "HSE06 single point, 4 runs (cell with vacuum): from 1.7 min (24 atoms, 9 k-points) to 7.8 min (48 atoms, 6 k-points) on 16 vCPUs (AMD EPYC), summing to 14 min.", "r²SCAN+rVV10 relaxation in a fixed cell (24 atoms, 9 k-points, cell with vacuum, 5 steps): 65 s on 4 vCPUs (Intel Xeon 6975P-C).", "Together these used 22 vCPU-hours.", "These runs were for 7 cuts of its faces together."]}}